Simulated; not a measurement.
{"formula": "Rb3KTl2F6", "space_group": "C2/m", "property": "band gap", "method": {"name": "HSE06, without phonons or spin–orbit coupling, but for the values that name the coupling", "program": "dft", "known_error": "In our tests on ten halides of Tl or Pb, HSE06 without spin–orbit coupling missed the measured gap by 0.3 eV on average, either way."}, "notes": ["The change that spin–orbit coupling makes to the gap is from HSE06 made self-consistent with it.", "In our tests on five halides of Tl or Pb, HSE06's gap with the coupling was 0.4 to 1.0 eV narrower than the measured one.", "Coordinates of k are in the reciprocal axes of the conventional cell."], "values": {"band_gap_eV": 5.0, "gap_type": "direct", "valence_top_at": "zone-boundary point k = (0, 0, 0.5)", "conduction_bottom_at": "zone-boundary point k = (0, 0, 0.5)", "least_direct_gap_eV": 5.0, "band_gap_with_spin_orbit_eV": 4.84, "least_direct_gap_with_spin_orbit_eV": 4.84}, "structure": {"cell": {"a": 6.811, "b": 11.788, "c": 6.817, "beta": 109.48}, "sites": [["Rb", "2a", 0, 0, 0], ["Rb", "4g", 0, 0.3313, 0], ["K", "2d", 0, 0.5, 0.5], ["Tl", "4h", 0, 0.1659, 0.5], ["F", "4i", 0.2571, 0, 0.7453], ["F", "8j", 0.2434, 0.3377, 0.7437]], "relaxed_in": "r²SCAN", "starting_structure": "a calculated one from the Alexandria database"}, "ground_state": {"method": "r²SCAN", "program": "dft", "energy_above_hull_meV_per_atom": 20, "band_gap_eV": 4.25, "band_gap_with_spin_orbit_eV": 4.08, "magnetic_order": "none"}, "notes_on_the_results": {"notes": ["The valence bands are as high at a point near k = (0.1, 0, −0.26), to within 0.01 eV."]}, "run_times": {"this_property": ["HSE06 single point with band energies, 2 runs (12 atoms): 9 s (20 k-points, bands at 2 k-points) and 39 s (3×3×3 k-mesh, bands at 7 k-points) on 16 vCPUs (Intel Xeon).", "HSE06+SOC single point with band energies (12 atoms, 20 k-points, bands at 2 k-points): 53 s on 16 vCPUs (Intel Xeon).", "Together these used 27 vCPU-minutes."]}}